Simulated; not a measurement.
{"formula": "Sc3AgN", "space_group": "I4/mcm", "property": "relaxed structure and formation energy", "method": {"name": "r²SCAN", "program": "dft", "known_error": "On compounds other than oxides and halides in our tests, it missed measured formation enthalpies by 0.06 eV per atom and volumes by 1.6% on average. Its competing phases and elements may have used one too. Put on one zero, their energies agreed within 0.13 meV per atom in nine of ten, but about one magnetic run in fifty ended in another state."}, "notes": ["The hull is built from a list of measured and predicted phases of these elements, in the same method. Most of those were relaxed by a learned potential and then loosely by DFT, which in a few left the potential's cell as it was.", "In our tests the cohesive energies of 22 transition metals missed by 0.4 eV per atom on average, and a compound carries its elements' errors in proportion.", "The states at the Fermi level are averaged over about 0.1 eV.", "A label such as Sc1 counts that element's sites, in the structure's order.", "The formation energy is relative to hcp Sc (ferromagnetic in r²SCAN, unlike the real metal; the moments lower that metal by about 40 meV per Sc atom), fcc Ag and N₂ molecules."], "values": {"formation_energy_eV_per_atom": -1.024, "energy_above_hull_meV_per_atom": 0, "cohesive_energy_eV_per_atom": 4.97, "band_gap_eV": 0.0, "states_at_fermi_level_per_eV_per_atom": 0.8, "unenhanced_sommerfeld_coefficient_mJ_per_K2_per_mol_of_atoms": 1.88, "density_g_per_cm3": 4.97, "volume_Å3_per_atom": 17.15, "magnetic_order": "none", "dimensions_of_bonding": 3, "is_polar": false, "nearest_neighbours_Å": {"Sc–N": 2.23, "Sc–Ag": 2.85}, "neighbours": {"Sc1": "2 N at 2.23 Å (180° apart), 4 Ag at 3.10 Å and 8 Sc at 3.15 Å", "Sc2": "2 N at 2.23 Å (159° apart), 4 Ag (2 at 2.85 and 2 at 3.43 Å) and 9 Sc (8 at 3.15 and 1 at 3.57 Å)", "Ag": "12 Sc (4 at 2.85, 4 at 3.10 and 4 at 3.43 Å)", "N": "6 Sc at 2.23 Å [NSc₆ octahedron]"}, "lowest_mixture_of_other_formulas": [{"formula": "Sc2Ag", "space_group": "Fd-3m", "share_of_atoms": 0.48, "formation_energy_eV_per_atom": -0.195, "structure_is_from": "Alexandria"}, {"formula": "Sc6N5", "space_group": "C2/m", "share_of_atoms": 0.44, "formation_energy_eV_per_atom": -2.002, "structure_is_from": "Alexandria"}, {"formula": "ScAg", "space_group": "Pm-3m", "share_of_atoms": 0.08, "formation_energy_eV_per_atom": -0.266, "structure_is_from": "the Materials Project"}], "energy_above_that_mixture_meV_per_atom": -28}, "structure": {"cell": {"a": 6.201, "c": 8.92}, "sites": [["Sc", "4a", 0, 0, 0.25], ["Sc", "8h", 0.2033, 0.7033, 0], ["Ag", "4b", 0, 0.5, 0.25], ["N", "4c", 0, 0, 0]], "relaxed_in": "r²SCAN", "before_relaxation": {"source": "a calculated one from the Open Quantum Materials Database", "space_group": "C2/c", "cell": {"a": 10.882, "b": 6.218, "c": 6.212, "beta": 124.67}, "sites": [["Sc", "4e", 0, 0.7319, 0.25], ["Sc", "8f", 0.2412, 0.0444, 0.2856], ["Ag", "4e", 0, 0.2528, 0.25], ["N", "4c", 0.25, 0.25, 0]]}}, "notes_on_the_results": {"notes": ["DFT reaches this structure both by itself and after a learned potential has taken the relaxation's first steps. No distortion of lower symmetry was looked for, except any that an order of spins or orbitals brings, so the crystal may be unstable against one.", "The crystal's relaxation began in space group C2/c with 10 atoms in the primitive cell, and ended within 0.03 Å of the higher symmetry of space group I4/mcm.", "Another structure of this formula, one from OQMD in space group C2/m, is level with the crystal, and has nearly the same volume.", "No lower state came from starting with parallel or opposed spins. The first, coarse run had moments, which died in the relaxation."]}, "run_times": {"relaxation_and_ground_state": ["The learned potential PET-MAD, first guess at the structure, which DFT may not use (10 atoms): 17 s on 4 vCPUs (AMD EPYC).", "r²SCAN single point, 3 runs (10 atoms): from 15 s (200 k-points, light settings) to 24 s (60 k-points, spin-polarised) on 4 vCPUs (AMD EPYC), summing to 63 s.", "r²SCAN single point, 8 runs (spin-polarised, light settings): from 9 s (10 atoms, 200 k-points) to 31 s (20 atoms, 100 k-points) on 16 vCPUs (AMD EPYC), summing to 2.4 min.", "r²SCAN relaxation, 6 runs (10 atoms): from 9 s (96 k-points, 4 steps) to 64 s (6×6×6 k-mesh, spin-polarised, 9 steps) on 16 vCPUs (AMD EPYC), summing to 3.1 min.", "r²SCAN single point with band energies (10 atoms, 300 k-points, bands at 353 k-points): 20 s on 16 vCPUs (AMD EPYC).", "Together these used 98 vCPU-minutes."]}}